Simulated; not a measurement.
{"formula": "CrRhCl6", "space_group": "C2", "property": "magnetic ordering temperature, exchange couplings and magnons", "method": {"name": "r²SCAN+U+rVV10 (U = 1 eV on Cr) fit to collinear orders' energies, with a classical Monte Carlo", "program": "The DFT code and UppASD 6.0.2", "known_error": "On oxides and fluorides with a U it was mostly too low, and came within a quarter of the measured ordering temperature for 7 of 9 in our first test but only 1 of 11 in a second, where it gave 0.1 to 2 times the measured one, and it was far too high for a ferromagnetic iodide."}, "notes": ["These values belong to the calculated collinear order, which may well not be the real one, and another order would have others.", "The couplings are from the energies of collinear orders, with the relaxed crystal held. 18 runs were made, in cells of up to 32 atoms. The k-meshes have 16 to 32 points.", "The Curie–Weiss temperature is much rougher than an ordering temperature, and can have the wrong sign where couplings compete.", "A coupling's neighbours are the number of such pairs that an atom of its first site has, on average.", "With the same couplings, quantum spins S would have mean-field and Curie–Weiss temperatures (S + 1)/S times as large as these classical ones.", "With a U the couplings and magnons may still be too strong. Classical spins order too low, which can hide that in the temperature.", "The remaining notes are on the crystal's structure and ground state.", "In our tests on five chlorides and bromides, the gap in r²SCAN with a U was up to 1.5 eV too narrow.", "r²SCAN+U+rVV10 can choose the wrong magnetic order, or give one to a crystal that really has none."], "caution": "The crystal's structure or ground state is in some doubt; see the notes after the results.", "structure": {"cell": {"a": 5.947, "b": 10.295, "c": 6.054, "beta": 108.37}, "sites": [["Cr", "2a", 0, 0, 0], ["Rh", "2a", 0, 0.3332, 0], ["Cl", "4c", 0.2236, 0.167, 0.2335], ["Cl", "4c", 0.2516, 0.9914, 0.7685], ["Cl", "4c", 0.2503, 0.3414, 0.7686]], "relaxed_in": "r²SCAN+U+rVV10 (U = 1 eV on Cr)", "starting_structure": "a calculated one from the Open Quantum Materials Database"}, "values": {"curie_temperature_K": 3.0, "mean_field_temperature_K": 4.3, "curie_weiss_temperature_K": 4.3, "model_keeps_the_order": true, "magnon_bandwidth_meV": 1.3, "spin_wave_stiffness_meV_Å2": 3.5, "exchange_stiffness_pJ_per_m": 0.02, "mean_spins_with_what_they_induce_μB": {"Cr": 3.0}, "chief_couplings": [{"pair": "Cr–Cr", "distance_Å": 5.95, "neighbours": 6, "J_meV": 0.16}, {"pair": "Cr–Cr", "distance_Å": 6.05, "neighbours": 2, "J_meV": 0.06}, {"pair": "Cr–Cr", "distance_Å": 7.02, "neighbours": 2, "J_meV": -0.1}, {"pair": "Cr–Cr", "distance_Å": 7.79, "neighbours": 4, "J_meV": 0.06}]}, "ground_state": {"method": "r²SCAN+U+rVV10", "program": "dft", "energy_above_hull_meV_per_atom": 4, "magnetic_order": "ferromagnetic", "kind_of_order_is_decided_in_this_method": false}, "notes_on_the_results": {"notes": ["They are fitted to E = −Σ J e·e over pairs of unit vectors, so a positive J favours parallel spins. There are 6 couplings, out to 9.1 Å, which take in those of longer bonds. Of the couplings, 1 is too small to tell from none, and taken as none. The fit misses the energies by 0.00 meV per spin, where those energies span 0.89 meV per spin.", "All of one atom's couplings add up to: Cr +1.11 meV.", "In the model this order is stable against every small turn, so no spiral, canting or other order lies lower.", "The magnons are from linear spin-wave theory without anisotropy. Their stiffness is the geometric mean of three principal values that run from 1.00 to 7.6 meV Å².", "The remaining notes are on the crystal's structure and ground state.", "The magnetic order is undecided, since the lowest states are too close to rank with confidence."]}, "run_times": {"this_property": ["r²SCAN+U+rVV10 single point, 16 runs (spin-polarised): from 11 s (16 atoms, 32 k-points) to 38 s (32 atoms, 18 k-points) on 16 vCPUs (Intel Xeon), summing to 6.0 min.", "r²SCAN+U+rVV10 single point, 2 runs (16 atoms, 30 k-points, spin-polarised): 59 to 60 s each on 4 vCPUs (Intel Xeon).", "UppASD, classical Heisenberg Monte Carlo temperature scan with the model's ground state and spin waves (1 spin and 7 couplings per cell, supercells of some thousands of spins): 23 s on 16 vCPUs (AMD EPYC).", "Together these used 1.8 vCPU-hours."]}}